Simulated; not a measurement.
{"material": "amorphous Ga₆₈In₃₂ oxide", "nominal_atomic_percent": {"Ga": 27.2, "In": 12.8, "O": 60.0}, "how_its_cells_were_made": "The learned potential PET-MAD-S 1.6 cooled 6 melts of about 100 atoms (starting temperature 3100 to 3400 K) at 68 to 74 K/ps, with its pressure corrected to DFT's, to 45% of their starting temperature, and then to 300 K in a few ps. VASP, in r²SCAN+rVV10 without spin, then relaxed each glass's atoms and volume at 0 K. Springs kept the hot anions from pairing. So fast a quench leaves more disorder than a real glass has, and the composition may really crystallise or unmix.", "cell": "Number 2 of 6. One cell's values scatter about the glass's.", "atoms_in_the_cell": {"Ga": 27, "In": 13, "O": 60}, "structure": {"method": "A learned potential's quench, last relaxed in r²SCAN+rVV10 by our DFT code.", "cubic_cell_side_angstrom": 10.683, "positions_angstrom": {"Ga": [[5.6, 3.81, 5.56], [0.27, 10.09, 9.94], [4.21, 0.8, 1.18], [1.44, 7.8, 8.16], [8.59, 1.76, 9.73], [10.68, 2.63, 7.49], [8.81, 4.37, 5.35], [0.96, 0.64, 2.14], [5.67, 8.7, 3.25], [9.74, 7.15, 10.15], [0.7, 2.77, 4.48], [8.84, 8.84, 4.33], [4.18, 5.47, 7.78], [9.52, 6.94, 6.98], [5.91, 1.21, 3.77], [4.67, 7.48, 5.63], [6.4, 10.62, 10.12], [3.8, 9.8, 7.51], [8.43, 9.36, 1.46], [6.2, 1.4, 7.45], [9.59, 5.93, 2.75], [6.11, 7.8, 8.41], [8.73, 1.1, 5.49], [4.48, 3.99, 10.57], [9.85, 4.19, 10.66], [1.94, 2.16, 10.02], [6.46, 5.84, 3.61]], "In": [[3.22, 10.18, 4.03], [1.88, 5.54, 0.08], [7.45, 4.54, 8.42], [6.88, 6.24, 0.57], [8.75, 1.54, 2.23], [8.68, 9.75, 7.78], [2.94, 2.34, 6.62], [1.5, 5.61, 5.32], [0.71, 10.36, 6.14], [0.94, 8.07, 2.18], [3.72, 3.18, 3.03], [3.6, 6.36, 2.76], [3.97, 8.59, 0.1]], "O": [[0.18, 8.54, 0.23], [6.29, 7.32, 4.73], [4.26, 3.9, 6.85], [6.82, 1.53, 9.22], [1.12, 3.76, 6.51], [4.41, 9.64, 1.94], [7.84, 5.5, 2.37], [1.67, 6.57, 3.47], [3.53, 4.63, 1.41], [1.6, 1.83, 8.26], [2.98, 8.66, 8.81], [9.77, 10.4, 4.74], [9.95, 0.91, 7.07], [8.94, 7.72, 8.54], [5.12, 8.59, 7.03], [4.78, 4.95, 3.96], [8.3, 7.82, 0.54], [7.68, 1.58, 3.96], [1.42, 9.81, 3.13], [5.49, 7.38, 10.08], [2.63, 7.3, 1.02], [5.35, 1.95, 2.14], [0.64, 7.11, 6.58], [3.44, 5.02, 9.38], [4.58, 10.55, 10.23], [7.4, 0.35, 6.54], [3.68, 2.32, 10.59], [6.86, 9.44, 8.81], [8.86, 5.25, 6.96], [1.73, 1.33, 5.22], [6.0, 6.04, 7.73], [0.46, 9.42, 8.16], [9.38, 3.14, 8.74], [6.21, 4.43, 10.27], [8.71, 8.33, 6.07], [6.77, 3.11, 6.98], [9.66, 2.74, 5.41], [10.11, 5.15, 4.32], [7.33, 0.14, 0.97], [4.79, 2.31, 4.81], [7.5, 9.2, 3.1], [9.85, 10.51, 1.77], [0.72, 6.51, 9.29], [8.66, 5.46, 9.98], [10.51, 5.69, 1.13], [7.12, 4.5, 4.76], [0.95, 3.65, 10.48], [5.6, 6.99, 2.18], [2.82, 1.25, 2.45], [8.83, 2.76, 0.59], [9.75, 7.75, 3.12], [5.28, 10.3, 4.33], [3.33, 6.44, 6.46], [2.63, 9.63, 6.08], [2.11, 3.89, 4.13], [9.28, 0.09, 9.6], [1.33, 0.61, 0.21], [4.41, 0.88, 7.42], [0.06, 2.11, 2.85], [3.92, 8.09, 4.05]]}}, "density": {"method": "The volume that VASP's r²SCAN+rVV10 gave after the learned potential's quench.", "known_error": "It was 4% from the measured density (root mean square) in 45 oxide glasses and dense films.", "g_per_cm3": 5.9}, "thermal_conductivity": {"method": "Calculated by the harmonic theory of Allen and Feldman, in r²SCAN+rVV10 without spin, by our plane-wave PAW DFT code. That relaxed the cell's atoms again at its volume, to 0.003 eV/Å, and found its force constants by perturbation theory, at 500 eV and Γ. They were interpolated to 4×4×4 wavevectors, with the long-ranged forces of the Born charges. A mode's diffusivity sums its couplings to the others by the heat flux, and we gave that sum's delta function a Gaussian's standard deviation of 1.1 meV, which is four spacings of the lower half of the modes. The modes have Bose–Einstein statistics, and the structure is frozen at every temperature. Anharmonicity, the long free paths of sound waves, any electrons' heat and a film's interfaces are left out.", "known_error": "It usually reads low, and it failed its check on films. For about 55 bulk oxide glasses at room temperature, it gave a median 0.8 of the measured value, and 0.65 to 1.1 for eight in ten. About a quarter of those were measured as diffusivities, which we multiplied by our own heat capacities. For 19 oxide and nitride films the median was 0.8 too, but that range was 0.5 to 1.6, and it predicted the changes between one laboratory's films no better than assuming none. In–Zn and In–Ga–Zn oxides read 0.45 to 0.75, and no oxide of Hf or Zr could be checked. Other temperatures are nearly unchecked, and the cold values can be much lower still, as Si₃N₄'s was at 100 K.", "at_300_k_w_per_m_k": 0.825, "along_x_y_and_z_at_300_k_w_per_m_k": [0.775, 0.839, 0.862], "by_temperature_w_per_m_k": {"100 K": 0.47, "150 K": 0.613, "200 K": 0.71, "250 K": 0.778, "300 K": 0.825, "400 K": 0.884, "500 K": 0.917, "600 K": 0.936}}, "dielectric_response": {"method": "Perturbation theory in r²SCAN+rVV10 by our DFT code, on a shifted 2×2×2 mesh, with the ions' part from the harmonic modes at Γ. One soft mode can dominate that part in a cell.", "known_error": "These weren't themselves checked against measurements. In 356 oxide cells both constants were a median 2% above those of a method in VASP, whose static constant erred by about 25% against measured oxides. That one was 1.6 to 1.8 times too high for five of nine films with much La or Zr, and only 0.4 to 0.6 of the four highest measured constants, those of Nb₂O₅, SrTa₂O₆, LaLuO₃ and a bismuth borate.", "electronic_dielectric_constant": 3.9, "static_dielectric_constant": 13.4, "mean_born_charges_e": {"Ga": 2.93, "In": 3.3, "O": -2.03}}, "run_times": ["r²SCAN+rVV10 relaxation, perturbation theory with a field and Allen–Feldman sums in our DFT code (100 atoms): 559 s on 16 vCPUs (AMD EPYC)."]}